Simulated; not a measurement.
{"formula": "Ho2CdS4", "space_group": "Fd-3m", "property": "Bader charges", "method": {"name": "r²SCAN+rVV10, with Bader's analysis of the density", "program": "our DFT code", "known_error": "In our tests on ten compounds of lanthanides with 4f in the core, our DFT code's charge on the lanthanide was 0.03 to 0.08 e higher than VASP's, and no other element's differed by more."}, "notes": ["A Bader charge is not an oxidation state: in a salt it's usually smaller, and in an alloy it also counts how the atoms share the space.", "Our own script averages the atoms' charges, and gives any maximum of the density on a bond between two like atoms of a non-metal or metalloid to those atoms.", "The remaining notes are on the crystal's structure and ground state.", "Ho is calculated as trivalent, with its 4f electrons held in the core, so their moment and levels are left out. Its PAW file is pslibrary's, regenerated with an added f projector that was set by agreement with VASP.", "The gap in r²SCAN+rVV10 is typically 20 to 30% too narrow, by our tests."], "structure": {"origin_choice": 2, "cell": {"a": 11.147}, "sites": [["Ho", "16c", 0, 0, 0], ["Cd", "8b", 0.375, 0.375, 0.375], ["S", "32e", 0.243, 0.243, 0.243]], "relaxed_in": "r²SCAN+rVV10", "starting_structure": "a calculated one from the Materials Project"}, "values": {"mean_charges_e": {"Ho": 1.97, "Cd": 1.01, "S": -1.24}, "mean_basin_volumes_Å3": {"Ho": 15.0, "Cd": 21.0, "S": 30.5}}, "ground_state": {"method": "r²SCAN+rVV10", "program": "our DFT code", "energy_above_hull_meV_per_atom": 4, "magnetic_order_without_4f_moments": "none"}, "run_times": {"this_property": ["Our DFT code, r²SCAN+rVV10 single point with Bader charges (14 atoms, 5×5×5 k-mesh): 19 s on 4 vCPUs (AMD EPYC)."]}}